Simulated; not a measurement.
{"formula": "Li2Pb9(P4O13)2(P2O7)2", "space_group": "P-1", "property": "orbital make-up of the electronic states", "method": {"name": "r²SCAN, with Löwdin's projections of the states", "program": "our DFT code", "known_error": "In our tests on 61 crystals, our DFT code and VASP agreed within 0.05 eV on a centre and 1 point on a share nine times in ten, but another choice of orbitals often changes a share by 10 to 60% of itself, and typically moves a centre by 0.1 eV, or by 0.3 for an early metal's d and 0.7 for a metal's p."}, "notes": ["Our DFT code projects the states on free atoms' orbitals, made orthogonal by Löwdin's method, and our own script averages over energy, so counts and shares are approximate.", "A shell's centre is the mean energy of the middle 80% of its filled states, over all its element's atoms, and its marks are the means around their 10% and 90% points. Its count includes its share of the bonds, so a formally empty shell has one too.", "What a shell has below the lowest energy that is counted, as in the 2s bands of N, O and F, is left out, so its count can be short.", "Energies are from the valence-band top, and states are counted down to −12 eV, or −17 for Pb 6s. A shell may have gaps between its marks, so its centre is a mean and needn't be a level. Weight in a distant band can pull a mark far out, and the centre too.", "The shares of the highest filled and the lowest empty state are means over any states that are degenerate with them. Those within 0.3 eV can differ, since a flatter band nearby can outweigh that state.", "The rest of the states lies in shells that aren't named, such as most elements' outer s, or in no orbital, as between the atoms. Most metals' empty p shells aren't projected on, so their neighbours' counts and shares take in part of that weight.", "These states are calculated without spin–orbit coupling, which would split Pb 6p.", "The remaining notes are on the crystal's structure and ground state.", "The gap in r²SCAN is typically 20 to 30% too narrow, by our tests.", "With spin–orbit coupling a gap in r²SCAN is usually too narrow, so it needn't be nearer the real one than the gap without."], "caution": "The crystal's structure or ground state is in some doubt; see the notes after the results.", "structure": {"cell": {"a": 7.367, "b": 7.736, "c": 15.548, "alpha": 80.48, "beta": 85.95, "gamma": 79.95}, "sites": [["Li", "2i", -0.0053, 0.4811, 0.3101], ["Pb", "1a", 0, 0, 0], ["Pb", "2i", 0.1617, 0.9745, 0.2498], ["Pb", "2i", 0.2381, 0.6399, 0.4955], ["Pb", "2i", 0.3896, 0.3077, 0.0073], ["Pb", "2i", 0.4164, 0.6817, 0.751], ["P", "2i", 0.0348, 0.6045, 0.878], ["P", "2i", 0.1847, 0.0387, 0.5903], ["P", "2i", 0.2044, 0.6365, 0.1497], ["P", "2i", 0.2753, 0.2652, 0.4257], ["P", "2i", 0.3242, 0.042, 0.8411], ["P", "2i", 0.3894, 0.265, 0.6746], ["O", "2i", 0.0005, 0.1453, 0.6102], ["O", "2i", 0.0377, 0.659, 0.7801], ["O", "2i", 0.0398, 0.5845, 0.1], ["O", "2i", 0.0913, 0.3906, 0.4274], ["O", "2i", 0.1015, 0.2626, 0.0752], ["O", "2i", 0.1381, 0.6485, 0.2432], ["O", "2i", 0.1508, 0.9847, 0.8176], ["O", "2i", 0.204, 0.842, 0.6146], ["O", "2i", 0.2267, 0.5654, 0.9149], ["O", "2i", 0.2361, 0.8179, 0.1016], ["O", "2i", 0.2461, 0.0801, 0.4906], ["O", "2i", 0.2597, 0.4313, 0.6433], ["O", "2i", 0.3094, 0.088, 0.9329], ["O", "2i", 0.3275, 0.205, 0.3382], ["O", "2i", 0.3403, 0.0954, 0.6414], ["O", "2i", 0.3503, 0.2261, 0.7781], ["O", "2i", 0.3706, 0.4921, 0.1381], ["O", "2i", 0.4082, 0.7401, 0.3426], ["O", "2i", 0.4232, 0.3402, 0.4641], ["O", "2i", 0.5039, 0.0938, 0.1742]], "relaxed_in": "r²SCAN", "starting_structure": "a measured one from the Crystallography Open Database"}, "values": {"filled_shells": {"Pb 6s": {"electrons_per_atom": 1.9, "centre_eV": -4.83, "lower_mark_eV": -7.5, "upper_mark_eV": -0.5}, "Pb 6p": {"electrons_per_atom": 0.8, "centre_eV": -3.58, "lower_mark_eV": -6.4, "upper_mark_eV": -1.2}, "P 3p": {"electrons_per_atom": 1.1, "centre_eV": -5.57, "lower_mark_eV": -9.8, "upper_mark_eV": -2.6}, "O 2p": {"electrons_per_atom": 5.0, "centre_eV": -3.03, "lower_mark_eV": -6.9, "upper_mark_eV": -0.7}}, "shares_within_0.3_eV_of_the_valence_band_top_percent": {"O 2p": 79, "Pb 6s": 17, "Pb 6p": 2, "P 3p": 1, "the rest": 2}, "shares_within_0.3_eV_of_the_conduction_band_bottom_percent": {"Pb 6p": 77, "O 2p": 7, "P 3p": 1, "Pb 6s": 1, "the rest": 14}, "shares_of_the_highest_filled_state_percent": {"O 2p": 78, "Pb 6s": 17, "Pb 6p": 3, "the rest": 2}, "shares_of_the_lowest_empty_state_percent": {"Pb 6p": 77, "O 2p": 7, "Pb 6s": 1, "the rest": 15}}, "ground_state": {"method": "r²SCAN", "program": "our DFT code", "energy_above_hull_meV_per_atom": 3, "magnetic_order": "none"}, "notes_on_the_results": {"notes": ["The remaining notes are on the crystal's structure and ground state.", "The ground state's band edges weren't searched for again with spin–orbit coupling, so its gap with that may be too wide."]}, "run_times": {"this_property": ["Our DFT code, r²SCAN single point with density of states (63 atoms, 48 k-points, 256-point k-mesh for the density of states): 7.8 min on 16 vCPUs (AMD EPYC)."]}}